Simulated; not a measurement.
{"formula": "CuMnVS4", "space_group": "Imma", "property": "relaxed structure and formation energy", "method": {"name": "r²SCAN", "program": "dft", "known_error": "On magnetic metals in our tests, it missed measured formation enthalpies by 0.08 eV per atom and volumes by 2% on average. Its competing phases and elements may have used one too. Put on one zero, their energies agreed within 0.13 meV per atom in nine of ten, but about one magnetic run in fifty ended in another state."}, "notes": ["A learned potential took the relaxation's first steps, and DFT finished it. No distortion of lower symmetry was looked for, except any that an order of spins or orbitals brings, so the crystal may be unstable against one.", "The hull is built from a list of measured and predicted phases of these elements, in the same method. Most of those were relaxed by a learned potential and then loosely by DFT, which in a few left the potential's cell as it was.", "In our tests the cohesive energies of 22 transition metals missed by 0.4 eV per atom on average, and a compound carries its elements' errors in proportion.", "The states at the Fermi level are averaged over about 0.1 eV.", "A label such as S1 counts that element's sites, in the structure's order.", "Our list of phases has no other structure of this formula, so none was compared.", "Without a U, r²SCAN can turn an insulating sulfide or selenide with moments into a metal, as r²SCAN did GaV₄S₈ in our tests, though most such metals had no gap in HSE06 either.", "r²SCAN can give a metal moments that are too large, or that the real one lacks, and can choose the wrong order."], "values": {"formation_energy_eV_per_atom": -0.916, "energy_above_hull_meV_per_atom": 0, "cohesive_energy_eV_per_atom": 4.29, "band_gap_eV": 0.0, "states_at_fermi_level_per_eV_per_atom": 0.32, "unenhanced_sommerfeld_coefficient_mJ_per_K2_per_mol_of_atoms": 0.75, "density_g_per_cm3": 4.12, "volume_Å3_per_atom": 17.15, "magnetic_order": "ferromagnetic", "kind_of_order_is_decided_in_this_method": true, "net_moment_μB_per_formula_unit": 5.0, "dimensions_of_bonding": 3, "is_polar": false, "nearest_neighbours_Å": {"Cu–S": 2.25, "Mn–S": 2.39, "V–S": 2.4}, "neighbours": {"Cu": "4 S at 2.25 Å [CuS₄ tetrahedron]", "Mn": "6 S (4 at 2.39 and 2 at 2.41 Å) [MnS₆ octahedron, angles 85 to 95°]", "V": "6 S (4 at 2.40 and 2 at 2.43 Å) [VS₆ octahedron, angles 86 to 94°]", "S1": "1 Cu at 2.25 Å, 2 V at 2.40 Å and 1 Mn at 2.41 Å", "S2": "1 Cu at 2.25 Å, 2 Mn at 2.39 Å and 1 V at 2.43 Å"}, "shortest_distances_of_other_pairs_Å": {"V–V": 3.41, "Mn–V": 3.5, "Mn–Mn": 3.53}, "lowest_mixture_of_other_formulas": [{"formula": "CuMn2S4", "space_group": "Fd-3m", "share_of_atoms": 0.5, "formation_energy_eV_per_atom": -0.788, "structure_is_by_analogy": true}, {"formula": "V5S8", "space_group": "C2/m", "share_of_atoms": 0.309, "formation_energy_eV_per_atom": -1.2, "structure_is_from": "the Materials Project"}, {"formula": "Cu3VS4", "space_group": "P-43m", "share_of_atoms": 0.191, "formation_energy_eV_per_atom": -0.718, "structure_is_from": "the Materials Project"}], "energy_above_that_mixture_meV_per_atom": -13}, "structure": {"cell": {"a": 6.812, "b": 7.051, "c": 10}, "sites": [["Cu", "4e", 0, 0.25, 0.6289], ["Mn", "4a", 0, 0, 0], ["V", "4c", 0.25, 0.25, 0.25], ["S", "8h", 0, 0.011, 0.241], ["S", "8i", 0.2371, 0.25, 0.0073]], "relaxed_in": "r²SCAN", "before_relaxation": {"source": "a calculated one from the Alexandria database", "space_group": "Imma", "cell": {"a": 6.816, "b": 7.064, "c": 9.947}, "sites": [["Cu", "4e", 0, 0.25, 0.6297], ["Mn", "4a", 0, 0, 0], ["V", "4c", 0.25, 0.25, 0.25], ["S", "8h", 0, 0.0118, 0.2399], ["S", "8i", 0.2358, 0.25, 0.008]]}}, "notes_on_the_results": {"notes": ["Through its 4 S, Cu shares corners with 6 Mn and 6 V. Through its 6 S, Mn shares edges with 2 Mn and 4 V, and corners with 6 Cu. Through its 6 S, V shares edges with 4 Mn and 2 V, and corners with 6 Cu.", "The formation energy is relative to fcc Cu, antiferromagnetic δ-Mn (lower in r²SCAN than its usual form), bcc V and orthorhombic S₈."]}, "run_times": {"relaxation_and_ground_state": ["The learned potential PET-OMat, first guess at the structure, which DFT may not use (14 atoms): 9 s on 4 vCPUs (Intel Xeon).", "r²SCAN single point (14 atoms, 48 k-points, spin-polarised): 14 s on 4 vCPUs (AMD EPYC).", "r²SCAN single point, 16 runs (spin-polarised): from 8 s (14 atoms, 192 k-points, light settings) to 80 s (28 atoms, 200 k-points) on 16 vCPUs (AMD EPYC), summing to 8.7 min.", "r²SCAN relaxation, 3 runs (spin-polarised): from 23 s (14 atoms, 192 k-points, 5 steps) to 75 s (28 atoms, 90 k-points, 6 steps) on 16 vCPUs (AMD EPYC), summing to 2.5 min.", "r²SCAN single point with band energies, 2 runs (14 atoms, 384 k-points, spin-polarised): 26 s (bands at 4 k-points) and 43 s (bands at 176 k-points) on 16 vCPUs (AMD EPYC).", "Together these used 3.3 vCPU-hours."]}}